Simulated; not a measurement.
{"formula": "NaNbO3", "space_group": "Pm-3m", "property": "relaxed structure and formation energy", "method": {"name": "r²SCAN", "program": "dft", "known_error": "On oxides and halides in our tests, it missed measured formation enthalpies by 0.07 eV per atom and volumes by 1% on average. Its competing phases and elements may have used any of our builds. Put on one zero, their energies agreed within 0.13 meV per atom in nine of ten, but about one magnetic run in fifty ended in another state."}, "notes": ["A learned potential took the relaxation's first steps, and DFT finished it. No distortion of lower symmetry was looked for, except any that an order of spins or orbitals brings, so the crystal may be unstable against one.", "The hull is built from a list of measured and predicted phases of these elements, in the same method. Most of those were relaxed by a learned potential and then loosely by DFT, which in a few left the potential's cell as it was.", "In our tests the cohesive energies of 22 transition metals missed by 0.4 eV per atom on average, and a compound carries its elements' errors in proportion.", "The formation energy is relative to bcc Na, bcc Nb and O₂ molecules.", "A real form can lie above another if it is made at high pressure or temperature. DFT can also misrank two forms, as r²SCAN puts rutile above anatase, and hcp Co above bcc.", "The gap in r²SCAN is typically 20 to 30% too narrow, by our tests."], "values": {"formation_energy_eV_per_atom": -2.709, "energy_above_hull_meV_per_atom": 33, "cohesive_energy_eV_per_atom": 5.91, "band_gap_eV": 2.08, "gap_is_direct": false, "least_direct_gap_eV": 2.88, "density_g_per_cm3": 4.42, "volume_Å3_per_atom": 12.31, "magnetic_order": "none", "dimensions_of_bonding": 3, "is_polar": false, "nearest_neighbours_Å": {"Nb–O": 1.97, "Na–O": 2.79}, "neighbours": {"Na": "12 O at 2.79 Å [NaO₁₂ cuboctahedron]", "Nb": "6 O at 1.97 Å [NbO₆ octahedron]", "O": "2 Nb at 1.97 Å (180° apart) and 4 Na at 2.79 Å"}, "shortest_distances_of_other_pairs_Å": {"Na–Nb": 3.42, "Na–Na": 3.95, "Nb–Nb": 3.95}, "lowest_mixture_of_other_formulas": [{"formula": "Na2Nb4O11", "space_group": "Cc", "share_of_atoms": 0.68, "formation_energy_eV_per_atom": -2.81, "structure_is_from": "the Materials Project"}, {"formula": "Na3NbO4", "space_group": "C2/m", "share_of_atoms": 0.32, "formation_energy_eV_per_atom": -2.438, "structure_is_from": "the Materials Project"}], "energy_above_that_mixture_meV_per_atom": -18}, "measured": ["Measured at 888 K, in space group P4/mbm: a = 5.569 Å and c = 3.944 Å (Darlington and Knight, Acta Crystallographica B, 1999; COD 2002944). That crystal was hot, and may have another form when cold. The relaxed one has no thermal expansion. The relaxed volume is 0.6% larger. The relaxed crystal is more symmetric than the measured one: its cell's shape differs by strains of up to 0.1%, and its atoms are displaced by up to 0.17 Å. The measured crystal has twice as many atoms in its primitive cell.", "The measured melting point is 1698 K (quoted by Fratello et al., Journal of Crystal Growth, 2024).", "Measured: band gap 3.29 eV (cubic perovskite).", "Measured on NaNbO3 (orthorhombic, Pbcm): density 4.55 g/cm³.", "Measured on NaNbO3 (Pbcm): density 4.57 g/cm³ (theoretical (X-ray) density).", "Measured on NaNbO3 (orthorhombic, Pbcm): formation enthalpy -1287 kJ/mol (298 K).", "Measured on NaNbO3 (rhombic, Pbcm): formation enthalpy -1325 kJ/mol, or -2.747 eV/atom (298 K).", "Measured on NaNbO3 (orthorhombic, Pbcm): formation enthalpy -1287 kJ/mol, or -2.668 eV/atom (298 K).", "Measured on NaNbO3 (Pbcm): smallest direct gap 4.45 eV (295 K, spectroscopic ellipsometry).", "Measured: volume 12.24 Å³/atom (diffraction)."], "structure": {"cell": {"a": 3.948}, "sites": [["Na", "1a", 0, 0, 0], ["Nb", "1b", 0.5, 0.5, 0.5], ["O", "3c", 0, 0.5, 0.5]], "relaxed_in": "r²SCAN", "before_relaxation": {"source": "a calculated one from the Materials Project", "space_group": "Pm-3m", "cell": {"a": 4.009}, "sites": [["Na", "1a", 0, 0, 0], ["Nb", "1b", 0.5, 0.5, 0.5], ["O", "3c", 0, 0.5, 0.5]]}}, "notes_on_the_results": {"notes": ["Through its 12 O, Na shares faces with 6 Na and 8 Nb, and corners with 12 Na. Through its 6 O, Nb shares faces with 8 Na, and corners with 6 Nb (Nb–O–Nb 180°).", "The crystal lies 33 meV per atom above another structure of this formula, a measured one (COD 9013407) in space group R3c. That structure has a formation energy of −2.741 eV per atom and 11.9 Å³ per atom, and is listed with 10 atoms in its primitive cell. On its own mesh of k-points, that structure's gap is 3.3 eV in r²SCAN.", "The relaxed crystal is itself among the listed phases, one from the Materials Project, and the Materials Project or the COD lists a sample in its space group.", "No moments survive from a start with parallel spins.", "The band gap is indirect, from R to Γ. The least direct gap lies at Γ."]}, "run_times": {"relaxation_and_ground_state": ["The learned potential PET-MAD, first guess at the structure, which DFT may not use (5 atoms): 13 s on 4 vCPUs (AMD EPYC).", "r²SCAN single point, 2 runs (5 atoms): 8 s (686 k-points) and 9 s (128 k-points, spin-polarised) on 4 vCPUs (Intel Xeon).", "r²SCAN relaxation (5 atoms, 128 k-points, 5 steps): 10 s on 4 vCPUs (Intel Xeon).", "r²SCAN single point with band energies, 2 runs (5 atoms, 128 k-points): 4 s (bands at 4 k-points) and 10 s (bands at 44 k-points) on 4 vCPUs (Intel Xeon).", "Together these used 3.6 vCPU-minutes."]}}